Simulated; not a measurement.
{"step": "Ir(acac)(CO)2* → Ir(acac)(CO)* + CO*", "covered_by": "B*, 37 in the cell, or 23.0 a nm²", "abbreviations": {"acac": "acetylacetonate, C5H7O2"}, "face": "Ir(111)", "about": "Part of a network of reactions for the thermal atomic layer deposition of Ir on itself. The slab was cut from the crystal at rev-vdW-DF2's lattice (a = 3.859 Å), and is 11.1 Å thick, with its lowest 67% of atoms held. In rev-vdW-DF2's tests of this slab with Cl, CO and an adatom, a finer k-mesh than the energies' moved an energy of adsorption by up to 0.02 eV (1.0%), a wider cell (where the site was the same) by 0.05 eV (2.3%), and more held layers by 0.06 eV (2.9%), where the percentages are of those energies' mean size.", "method": "Plane-wave PAW DFT in our DFT code. rev-vdW-DF2 made the structures and vibrations, from starts that learned potentials proposed, and r²SCAN+rVV10, optB88-vdW and RPBE are single points on those structures. optB88-vdW is close kin to rev-vdW-DF2, so their agreement shows little. RPBE has no dispersion, so it binds large fragments too weakly, to the slab and to each other. A star marks what is adsorbed. Energies are electronic, with no zero-point energy unless they say so. PET-MAD ran with D3 dispersion. The slab is Ir150, with its lowest 100 atoms held, in a cell of 1.61 nm² by 32.5 Å, with a dipole correction. Its k-mesh is 2×2 shifted for structures and 3×3 shifted for energies, which are extrapolated from a Gaussian smearing of 0.2 eV. Each energy had a search for lower electronic states. rev-vdW-DF2's also tested for a magnet, and the other methods have spin only where it found one. In a bond or a structure the slab's atoms are marked (s) and the layer's (l), and z is from the slab's highest atom under the layer alone. Atoms count as bonded within 1.22 times the sum of their covalent radii plus 0.1 Å, and hollows of different stacking aren't told apart. Wavenumbers are with the slab held still, so by the reduced mass the stretch of a bond to one of its atoms is too low, by up to about half where that atom is much the lighter. The layer is held still too, so the stretch of a heavy atom's bond to one of its light atoms can be several times too low. The layer serves as the surface. Its atoms stay near their places in the lowest arrangement found in which all touch the slab, and none of the slab's moves by over about 1.8 Å. Each energy is taken against that layer alone. Whatever the equation names is added to the whole layer. Whether such a layer would form, or last at a process's temperature, isn't tested here. Each reactant and product is at its lowest found, in a cell of its own with the whole layer.", "the_layer_alone_in_rev-vdW-DF2": {"copies_by_their_bonds": {"B to 2 Ir": 13, "B to 3 Ir": 13, "B to 1 Ir": 10, "no bond to the slab": 1}, "contacts_of_bonding_length_between_copies": {"B–B": 57}}, "search": "The learned potential PET-MAD began 18 scans and 40 guesses with the bonds half made, and refined the lowest. Another search began from a low pose of Ir(acac)(CO)2* that DFT had relaxed, and DFT also tried pulling that apart. DFT tried only the lowest few paths, and a lower one may exist. Moves between sites are taken to be faster than the step.", "known_errors": ["Against 15 barriers of small molecules on Ru, Rh, Ir and NiAl, derived from measurements (three are those of functionals that match molecular beams, one of them RPBE), the mean absolute error was 0.41 eV (46% of the mean size) in rev-vdW-DF2, 0.50 (55%) in r²SCAN+rVV10, 0.35 (39%) in optB88-vdW and 0.16 (18%) in RPBE. On average rev-vdW-DF2 put the 7 from the gas 0.56 eV (77%) too low, the 5 splittings on the surface 0.29 eV (31%) too low and the 3 recombinations 0.28 eV (22%) too high. In rev-vdW-DF2, 29 differences between them of over 0.2 eV (0.87 on average) were 58% off, and 86% had the right sign. So rev-vdW-DF2 missed our pass mark (0.2 eV and 25%, with differences under 50% off and 85% right in sign). RPBE met it. Trends between faces are barely tested. No measured case had a halogen, a precursor or a large ligand, or was on Mo or a silicide.", "In all 26 whole reactions that were checked against tabulated enthalpies (of metal halides, carbonyls and RuO₄), all four methods put the way from the gaseous precursor to the film too far uphill, by a mean 1.6 to 1.9 eV a molecule (47% to 57% of the mean size). Their spread doesn't show this error, and how it's shared among the steps is unknown.", "That check is of clean faces. Among spectators only two values were checked, water's binding among O on Ru and CO's barrier to burning among O on Rh (with 0.44 of a layer, against the measured 0.5), and the mean absolute error was 0.18 eV (20% of the mean size) in rev-vdW-DF2, 0.33 (37%) in r²SCAN+rVV10, 0.18 (21%) in optB88-vdW and 0.27 (30%) in RPBE. These are too few for a pass.", "A lower arrangement may exist. A fragment that is no step's reactant has seldom had such a start.", "Of 161 random states and tops on covered faces, a search twice as long from another seed found one lower by over 0.1 eV for 29 (18%), by 1.12 eV at most, and only a higher one for 25. It found one for 1 of the 2 that had none.", "In 14 random cases with no spin in the narrower cells, VASP's r²SCAN+rVV10 gave the saddles' heights over their two ends within 0.008 eV of this program's on average (1.0% of their mean size), and 0.04 eV at worst."], "outcome": "The top is a saddle that was converged on DFT's forces, with a negative curvature along its mode. DFT relaxations from its two sides gave the structures before and after it. Those could stop at 0.05 eV/Å, so either may be a shelf and no true minimum.", "top_above_the_reactants_eV": {"covered": {"rev-vdW-DF2": 0.73, "r²SCAN+rVV10": 0.81, "optB88-vdW": 0.64, "RPBE": 0.29, "range": "0.52 eV, 84% of their mean size (0.17 eV without RPBE)"}, "clean": {"rev-vdW-DF2": 0.42, "r²SCAN+rVV10": 0.35, "optB88-vdW": 0.45, "RPBE": 0.79}}, "top_above_the_free_molecule_eV": {"covered": {"rev-vdW-DF2": -1.9, "r²SCAN+rVV10": -2.02, "optB88-vdW": -1.91, "RPBE": -0.29, "range": "1.73 eV, 113% of their mean size (0.12 eV without RPBE)", "signs": "agree"}, "clean": {"rev-vdW-DF2": -2.57, "r²SCAN+rVV10": -3.22, "optB88-vdW": -2.55, "RPBE": -0.18}}, "rise_of_the_top_from_the_clean_face_eV": {"rev-vdW-DF2": 0.67, "r²SCAN+rVV10": 1.19, "optB88-vdW": 0.64, "RPBE": -0.11, "range": "1.30 eV, 199% of their mean size (0.55 eV without RPBE)", "signs": "differ, but only by RPBE's"}, "rates": {"about": "By transition-state theory, at kT/h over the highest in free energy of the top and the two sides, with no tunnelling, diffusion or count of equivalent paths. Where two fragments meet, a constant is per site, and is to be multiplied by both coverages. The adsorbate's atoms vibrate harmonically on a rigid slab, with imaginary modes and those under 50 cm⁻¹ raised to that, which understates the entropy of what is loosely bound. They leave out the layer's own vibrations and the entropy of its arrangements. The products apart have no energy here, so no rise to them is counted.", "°C": [200, 300, 400], "forward": {"rev-vdW-DF2_zero_point_change_to_the_top_eV": -0.06, "rev-vdW-DF2_prefactor_over_the_top_at_300_°C_per_s": "1.3e+14", "log10_rate_constant_per_s": {"rev-vdW-DF2": [6.8, 8.1, 9.1], "r²SCAN+rVV10": [6.0, 7.5, 8.6], "optB88-vdW": [7.8, 8.9, 9.8], "RPBE": [11.5, 12.0, 12.4], "range": [5.5, 4.5, 3.8], "range_without_RPBE": [1.8, 1.4, 1.2]}}, "from_the_gas": {"about": "Of an ideal gas that is trapped at every collision, and then either leaves or takes this step, on 15 sites a nm².", "collisions_per_site_and_s_at_10_Pa": [4300.0, 3900.0, 3600.0], "log10_chance_per_collision": {"rev-vdW-DF2": [0.0, 0.0, 0.0], "r²SCAN+rVV10": [0.0, 0.0, 0.0], "optB88-vdW": [0.0, 0.0, 0.0], "RPBE": [-3.1, -3.6, -3.8], "range": [3.1, 3.6, 3.8], "range_without_RPBE": [0.0, 0.0, 0.0]}}}, "in_rev-vdW-DF2": {"apart": {"Ir(acac)(CO)2*": "Ir to 3 B; C to 1 B; O to 1 B"}, "along_the_path": {"before": {"eV_against_the_top_on_the_structures_mesh": -0.06, "parting_Ir1–C18_Å": 2.15, "bonded": "Ir to 3 B; C to 1 B (×2)"}, "top": {"eV_against_the_top_on_the_structures_mesh": 0.0, "parting_Ir1–C18_Å": 2.55, "bonded": "Ir to 4 B; C to 1 B (×2)"}, "after": {"eV_against_the_top_on_the_structures_mesh": -0.26, "parting_Ir1–C18_Å": 3.42, "bonded": "Ir to 4 B; C to 1 B (×2)"}}, "at_the_top": {"bonds_to_the_slab_Å": {"Ir1–B(l)": [2.06, 2.14, 2.29, 2.6], "C8–B(l)": [1.63], "C18–B(l)": [1.54]}, "own_bonds_Å": {"C2–C6": 1.49, "Ir1–O7": 2.18, "C6–O7": 1.25, "C6–C8": 1.5, "C8–C10": 1.55, "C10–C11": 1.5, "C10–O15": 1.22, "Ir1–C16": 1.89, "C16–O17": 1.15, "C18–O19": 1.16}, "bader_charge_e": -0.93, "bader_charges_e": {"Ir1": 0.24, "C2": 0.01, "C6": 0.88, "O7": -1.09, "C8": -0.52, "C10": 0.99, "C11": -0.02, "O15": -1.11, "C16": 0.98, "O17": -1.09, "C18": 0.53, "O19": -1.06}, "work_function_eV": {"the_layer_alone": 5.33, "with_it": 5.02}, "wavenumbers_cm-1": "86i 44 50 56 69 74 81 93 103 115 142 150 165 166 179 233 251 304 316 359 448 458 475 478 484 488 498 576 633 702 805 878 956 961 975 1016 1096 1121 1176 1282 1327 1337 1397 1405 1413 1415 1583 1698 1920 2020 2919 2925 2936 2989 2998 3056 3066", "structure_Å": "Ir1 0.00 0.00 3.14; C2 -0.64 3.62 5.61; H3 -1.63 3.31 5.95; H4 -0.72 4.54 4.99; H5 0.00 3.88 6.47; C6 0.02 2.56 4.80; O7 -0.59 1.49 4.62; C8 1.38 2.83 4.23; H9 1.69 3.85 4.52; C10 2.44 1.91 4.87; C11 3.86 2.08 4.40; H12 4.01 1.44 3.51; H13 4.55 1.74 5.18; H14 4.08 3.11 4.09; O15 2.14 1.10 5.73; C16 0.99 -1.15 4.26; O17 1.60 -1.93 4.86; C18 -2.32 -1.05 3.27; O19 -2.45 -1.73 4.21; B(l) -1.54 1.09 1.85; B(l) 0.66 -1.38 1.64; B(l) 0.12 2.09 1.61; B(l) -0.16 0.20 1.10; B(l) 1.35 2.84 2.60; B(l) -2.72 -0.17 2.07"}}, "notes": ["The two faces' tops are bound in unlike ways, so their difference includes a change of path."], "notes_on_the_results": {"doubts": ["The top moves an atom of the slab or the layer by 0.84 Å, so it doesn't simply lie on the face as that was cut."]}, "run_times": ["a search for a fragment's layers with the learned potential PET-MAD (188 atoms): 7,810 s on 16 vCPUs (Intel Xeon).", "anneals by molecular dynamics, and relaxations with a learned potential, and not DFT (187 atoms): 65 s on one shared H100.", "relaxations with a learned potential, and not DFT (187 atoms): 2 s on one shared H100.", "rev-vdW-DF2 relaxation of a slab in our DFT code, 5 runs (187 atoms): 374 to 954 s each on 16 vCPUs (AMD EPYC, Intel Xeon).", "a run of our DFT code that needed more memory, 2 runs (187 atoms): 269 to 384 s each on 16 vCPUs (AMD EPYC).", "rev-vdW-DF2 single point on a slab in our DFT code, with a search for lower electronic states, 2 runs (187 atoms): 719 to 2,586 s each on 32 vCPUs (AMD EPYC, Intel Xeon).", "a search for a fragment's poses with the learned potential PET-MAD (206 atoms): 3,382 s on 16 vCPUs (Intel Xeon).", "a search for a step's saddles with the learned potential PET-MAD, 2 runs (206 atoms): 3,242 to 5,216 s each on 16 vCPUs (Intel Xeon).", "rev-vdW-DF2 search for a saddle and its ends in our DFT code, with the learned potential PET-MAD choosing the steps, 3 runs (206 atoms): 3,662 to 7,727 s each on 16 vCPUs (AMD EPYC).", "r²SCAN+rVV10 single point on a slab in our DFT code, with a search for lower electronic states (187 atoms): 989 s on 16 vCPUs (AMD EPYC).", "optB88-vdW single point on a slab in our DFT code, with a search for lower electronic states (187 atoms): 411 s on 16 vCPUs (AMD EPYC).", "RPBE single point on a slab in our DFT code, with a search for lower electronic states (187 atoms): 349 s on 16 vCPUs (AMD EPYC).", "rev-vdW-DF2 single point on a slab in our DFT code, with a search for lower electronic states (187 atoms): 112 s on 16 vCPUs (AMD EPYC).", "a run of our DFT code that needed more memory (206 atoms): 1,252 s on 32 vCPUs (AMD EPYC).", "rev-vdW-DF2 single point on a slab in our DFT code, with a search for lower electronic states (206 atoms): 1,230 s on 60 vCPUs (AMD EPYC).", "r²SCAN+rVV10 single point on a slab in our DFT code, with a search for lower electronic states (206 atoms): 848 s on 32 vCPUs (AMD EPYC).", "optB88-vdW single point on a slab in our DFT code, with a search for lower electronic states (206 atoms): 181 s on 32 vCPUs (AMD EPYC).", "RPBE single point on a slab in our DFT code, with a search for lower electronic states (206 atoms): 481 s on 32 vCPUs (Intel Xeon).", "rev-vdW-DF2 force constants of an adsorbate by finite differences in our DFT code, 4 runs (206 atoms): 3,104 to 3,999 s each on 16 vCPUs (AMD EPYC, Intel Xeon)."]}